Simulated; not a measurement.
{"formula": "Fe4Te3Se", "space_group": "P1", "property": "orbital make-up of the electronic states", "method": {"name": "r²SCAN+rVV10, with Löwdin's projections of the states", "program": "our DFT code", "known_error": "In our tests on 61 crystals, our DFT code and VASP agreed within 0.05 eV on a centre and 1 point on a share nine times in ten, but another choice of orbitals often changes a share by 10 to 60% of itself, and typically moves a centre by 0.1 eV, or by 0.3 for an early metal's d and 0.7 for a metal's p."}, "notes": ["Our DFT code projects the states on free atoms' orbitals, made orthogonal by Löwdin's method, and our own script averages over energy, so counts and shares are approximate.", "A shell's centre is the mean energy of the middle 80% of its filled states, over all its element's atoms, and its marks are the means around their 10% and 90% points. Its count includes its share of the bonds, so a formally empty shell has one too.", "Energies are from the valence-band top, and states are counted down to −12 eV, or −17 for Te 5s, Te 5p and Se 4p. A shell may have gaps between its marks, so its centre is a mean and needn't be a level. Weight in a distant band can pull a mark far out, and the centre too.", "The shares of the highest filled and the lowest empty state are means over any states that are degenerate with them. Those within 0.3 eV can differ, since a flatter band nearby can outweigh that state.", "The rest of the states lies in shells that aren't named, such as most elements' outer s, or in no orbital, as between the atoms. Most metals' empty p shells aren't projected on, so their neighbours' counts and shares take in part of that weight.", "These states are calculated without spin–orbit coupling, which would split Se 4p and Te 5p.", "The remaining notes are on the crystal's structure and ground state.", "In square sheets of Fe in tetrahedra, r²SCAN gives moments that are too large, and often a gap. Real crystals with such sheets are mostly metals, with smaller moments or, as in FeSe and LiFeAs, no magnetic order.", "r²SCAN+rVV10 can choose the wrong magnetic order, or give one to a crystal that really has none."], "caution": "The crystal's structure or ground state is in some doubt; see the notes after the results.", "values": {"filled_shells": {"Fe 3d": {"electrons_per_atom": 6.6, "centre_eV": -2.93, "lower_mark_eV": -4.7, "upper_mark_eV": -0.7}, "Te 5s": {"electrons_per_atom": 1.9, "centre_eV": -11.48, "lower_mark_eV": -12.1, "upper_mark_eV": -7.3}, "Te 5p": {"electrons_per_atom": 4.5, "centre_eV": -3.06, "lower_mark_eV": -5.2, "upper_mark_eV": -0.9}, "Se 4p": {"electrons_per_atom": 4.7, "centre_eV": -3.67, "lower_mark_eV": -5.3, "upper_mark_eV": -1.3}}, "shares_within_0.3_eV_of_the_valence_band_top_percent": {"Fe 3d": 75, "Te 5p": 15, "Se 4p": 2, "the rest": 8}, "shares_within_0.3_eV_of_the_conduction_band_bottom_percent": {"Fe 3d": 76, "Te 5p": 13, "Se 4p": 3, "the rest": 9}, "shares_of_the_highest_filled_state_percent": {"Fe 3d": 80, "Te 5p": 11, "Se 4p": 1, "Te 5s": 1, "the rest": 7}, "shares_of_the_lowest_empty_state_percent": {"Fe 3d": 76, "Te 5p": 12, "Se 4p": 3, "the rest": 9}}, "structure": {"cell": {"a": 3.953, "b": 6.256, "c": 7.76, "alpha": 89.13, "beta": 88.26, "gamma": 87.98}, "sites": [["Fe", "1a", 0, 0, 0], ["Fe", "1a", 0.0315, 0.0142, 0.5096], ["Fe", "1a", 0.4672, 0.9983, 0.7474], ["Fe", "1a", 0.5069, 0.0008, 0.2634], ["Te", "1a", 0.4859, 0.269, 0.0021], ["Te", "1a", 0.5261, 0.29, 0.5003], ["Te", "1a", 0.9719, 0.7225, 0.7546], ["Se", "1a", 0.0191, 0.7777, 0.2602]], "relaxed_in": "r²SCAN+rVV10", "starting_structure": "a calculated one from the Materials Project"}, "ground_state": {"method": "r²SCAN+rVV10", "program": "our DFT code", "energy_above_hull_meV_per_atom": 0, "magnetic_order": "antiferromagnetic"}, "notes_on_the_results": {"notes": ["The remaining notes are on the crystal's structure and ground state.", "The crystal's relaxation began in space group Pmm2 with 8 atoms in the primitive cell, and didn't keep that symmetry."]}, "run_times": {"this_property": ["Our DFT code, r²SCAN+rVV10 single point with density of states (16 atoms, 80 k-points, 504-point k-mesh for the density of states, spin-polarised): 4.3 min on 16 vCPUs (AMD EPYC)."]}}